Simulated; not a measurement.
{"formula": "SrBiO2Cl", "space_group": "Cmcm", "property": "infrared spectrum", "method": {"name": "r²SCAN, from the harmonic vibrations at Γ and the Born charges", "program": "dft", "known_error": "In our tests of r²SCAN on 200 measured infrared and Raman lines of 41 crystals, half of the frequencies were within 1.6% and nine in ten within 7%, soft ones worst, but no intensity was compared with a measurement."}, "notes": ["By symmetry, the optical modes are 4Ag + 5B1g + 2B2g + 4B3g, seen in Raman spectra alone; 4B1u + 4B2u + 3B3u, seen in infrared spectra alone; and Au, seen in neither.", "Only a few kinds of bond are examined in naming a mode's motion, so it may also stretch others.", "The lines are at their harmonic, transverse frequencies. Stability away from Γ wasn't calculated. Intensities are areas, averaged over directions and for a mole of the formula as it's written. A relative one has the largest as 100, and is null where symmetry forbids the line. Brackets give the direction of the field that is absorbed. Only the main shares of the kinetic energy are given.", "The values leave out spin–orbit coupling.", "The remaining notes are on the crystal's structure and ground state.", "With spin–orbit coupling a gap in r²SCAN is usually too narrow, so it needn't be nearer the real one than the gap without."], "values": {"infrared_active_lines": 11, "strongest_line_cm-1": 325, "its_intensity_km_per_mol": 1245, "total_intensity_km_per_mol": 2763, "highest_polar_longitudinal_frequency_cm-1": 597, "lines": [{"frequency_cm-1": 81, "symmetry": "B3u (∥ a)", "relative_intensity": 8, "raman_active": false, "kinetic_energy": "Cl 89%"}, {"frequency_cm-1": 84, "symmetry": "B1g", "relative_intensity": null, "raman_active": true, "kinetic_energy": "Bi 87%"}, {"frequency_cm-1": 94, "symmetry": "B1u (∥ c)", "relative_intensity": 8, "raman_active": false, "kinetic_energy": "Cl 76%, Bi 21%"}, {"frequency_cm-1": 101, "symmetry": "B1u (∥ c)", "relative_intensity": 2, "raman_active": false, "kinetic_energy": "Sr 64%, Bi 16%"}, {"frequency_cm-1": 105, "symmetry": "B1g", "relative_intensity": null, "raman_active": true, "kinetic_energy": "Cl 56%, Sr 34%"}, {"frequency_cm-1": 107, "symmetry": "Ag", "relative_intensity": null, "raman_active": true, "kinetic_energy": "Cl 79%"}, {"frequency_cm-1": 111, "symmetry": "B2u (∥ b)", "relative_intensity": 9, "raman_active": false, "kinetic_energy": "Cl 89%"}, {"frequency_cm-1": 117, "symmetry": "B3g", "relative_intensity": null, "raman_active": true, "kinetic_energy": "Sr 68%, Bi 29%"}, {"frequency_cm-1": 124, "symmetry": "B3g", "relative_intensity": null, "raman_active": true, "kinetic_energy": "Cl 97%"}, {"frequency_cm-1": 127, "symmetry": "B1g", "relative_intensity": null, "raman_active": true, "kinetic_energy": "Sr 57%, Cl 40%"}, {"frequency_cm-1": 131, "symmetry": "B2u (∥ b)", "relative_intensity": 2, "raman_active": false, "kinetic_energy": "Sr 70%, Bi 29%"}, {"frequency_cm-1": 131, "symmetry": "Ag", "relative_intensity": null, "raman_active": true, "kinetic_energy": "Sr 43%, Bi 35%, Cl 21%"}, {"frequency_cm-1": 169, "symmetry": "B3u (∥ a)", "relative_intensity": 6, "raman_active": false, "kinetic_energy": "Sr 70%, Bi 27%"}, {"frequency_cm-1": 179, "symmetry": "Ag", "relative_intensity": null, "raman_active": true, "kinetic_energy": "Bi 54%, Sr 45%"}, {"frequency_cm-1": 185, "symmetry": "B3g", "relative_intensity": null, "raman_active": true, "kinetic_energy": "Bi 69%, Sr 31%"}, {"frequency_cm-1": 216, "symmetry": "B2g", "relative_intensity": null, "raman_active": true, "kinetic_energy": "O 100%"}, {"frequency_cm-1": 260, "symmetry": "B1u (∥ c)", "relative_intensity": 2, "raman_active": false, "kinetic_energy": "O 92%"}, {"frequency_cm-1": 281, "symmetry": "B1g", "relative_intensity": null, "raman_active": true, "kinetic_energy": "O 94%"}, {"frequency_cm-1": 325, "symmetry": "B1u (∥ c)", "relative_intensity": 100, "raman_active": false, "kinetic_energy": "O 93%", "motion": "stretches Bi–O"}, {"frequency_cm-1": 339, "symmetry": "Au", "relative_intensity": null, "raman_active": false, "kinetic_energy": "O 100%", "motion": "stretches Bi–O"}, {"frequency_cm-1": 385, "symmetry": "B3u (∥ a)", "relative_intensity": 54, "raman_active": false, "kinetic_energy": "O 88%", "motion": "stretches Bi–O"}, {"frequency_cm-1": 411, "symmetry": "B2g", "relative_intensity": null, "raman_active": true, "kinetic_energy": "O 100%", "motion": "stretches Bi–O"}, {"frequency_cm-1": 417, "symmetry": "B2u (∥ b)", "relative_intensity": 20, "raman_active": false, "kinetic_energy": "O 93%"}, {"frequency_cm-1": 466, "symmetry": "B1g", "relative_intensity": null, "raman_active": true, "kinetic_energy": "O 99%", "motion": "stretches Bi–O"}, {"frequency_cm-1": 497, "symmetry": "B3g", "relative_intensity": null, "raman_active": true, "kinetic_energy": "O 99%", "motion": "stretches Bi–O"}, {"frequency_cm-1": 552, "symmetry": "Ag", "relative_intensity": null, "raman_active": true, "kinetic_energy": "O 99%", "motion": "stretches Bi–O"}, {"frequency_cm-1": 574, "symmetry": "B2u (∥ b)", "relative_intensity": 12, "raman_active": false, "kinetic_energy": "O 97%", "motion": "stretches Bi–O"}]}, "structure": {"cell": {"a": 5.734, "b": 12.461, "c": 5.612}, "sites": [["Sr", "4c", 0, 0.1096, 0.25], ["Bi", "4c", 0, 0.4182, 0.25], ["O", "8e", 0.267, 0, 0], ["Cl", "4c", 0, 0.7556, 0.25]], "relaxed_in": "r²SCAN", "starting_structure": "a calculated one from the Materials Project"}, "ground_state": {"method": "r²SCAN", "program": "dft", "energy_above_hull_meV_per_atom": 0, "magnetic_order": "none"}, "notes_on_the_results": {"notes": ["The Born charges, as means over directions and each element's atoms, are 2.65 for Sr, 3.44 for Bi, −2.30 for O and −1.49 for Cl. A line's dipole needn't follow from the mean Born charges, since their principal values run from 2.45 to 4.89 for Bi and from −3.21 to −1.40 for O.", "The remaining notes are on the crystal's structure and ground state.", "Without spin–orbit coupling, a wide gap in r²SCAN of an oxide of Bi is typically within about 10% of the measured edge of absorption."]}, "run_times": {"this_property": ["r²SCAN DFPT Γ-point phonons, permittivity and Born charges with their ground state (10 atoms, 48 k-points, further k-points of its own for the field's response): 24 s on 16 vCPUs (Intel Xeon)."]}}